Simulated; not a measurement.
{"formula": "Zr4Pt", "space_group": "I4/m", "property": "Bader charges", "method": {"name": "r²SCAN, with Bader's analysis of the density", "program": "our DFT code", "known_error": "In our tests on over 100 crystals, our DFT code's and VASP's mean charges of an element differed by 0.01 e in the median, and by about 0.3 e at most, in perchlorates, where our DFT code's match a calculation with all the electrons."}, "notes": ["A Bader charge is not an oxidation state: in a salt it's usually smaller, and in an alloy it also counts how the atoms share the space.", "Our own script averages the atoms' charges, and gives any maximum of the density on a bond between two like atoms of a non-metal or metalloid to those atoms.", "Electrons between the atoms, as in an electride, count as an atom's unless the density has a maximum there.", "The values leave out spin–orbit coupling."], "caution": "The crystal's structure or ground state is in some doubt; see the notes after the results.", "structure": {"cell": {"a": 7.856, "c": 3.413}, "sites": [["Zr", "8h", 0.2157, 0.4121, 0], ["Pt", "2a", 0, 0, 0]], "relaxed_in": "r²SCAN", "starting_structure": "a calculated one from the Alexandria database"}, "values": {"mean_charges_e": {"Zr": 0.53, "Pt": -2.12}, "mean_basin_volumes_Å3": {"Zr": 19.5, "Pt": 27.2}}, "ground_state": {"method": "r²SCAN", "program": "our DFT code", "energy_above_hull_meV_per_atom": 65, "magnetic_order": "none"}, "notes_on_the_results": {"notes": ["The remaining notes are on the crystal's structure and ground state.", "Learned potentials relaxed some other structures of this formula and put them higher, and DFT didn't calculate them, so one may still be lower."]}, "run_times": {"this_property": ["Our DFT code, r²SCAN single point with Bader charges (5 atoms, 1,029 k-points): 16 s on 4 vCPUs (AMD EPYC)."]}}